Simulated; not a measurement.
{"formula": "MnAlPa2O8", "space_group": "C2/m", "property": "electric field gradients and quadrupole couplings", "method": {"name": "r²SCAN", "program": "dft", "known_error": "In our tests on 74 crystals, none a known magnet or with a U, 83 quadrupole couplings lay typically 10% from the measured ones, but small ones can be far off, and in four salts with nearly degenerate d orbitals Fe's Mössbauer splittings were mostly 1.6 to 3 times too large."}, "notes": ["The gradients are for atoms at rest. Vzz is the tensor's principal value of largest size. A coupling is the size of eQVzz/h, for the isotope's tabulated quadrupole moment Q (Stone, IAEA, INDC(NDS)-0833, 2021). A site's number counts its element's sites in the structure's order.", "Spin–orbit coupling is left out, which can move the gradients at and beside Pa. In our tests it moved some heavy elements' by next to nothing, and Bi's in Bi₂Se₃ by over half.", "The gradients are those of the magnetic state, whose order, uneven filling of the orbitals or slight distortion can give a site a gradient or an asymmetry that the structure's symmetry forbids. Where it makes a site's atoms differ, the largest is given. An NQR line leaves out the hyperfine field of that order, which would split it.", "The remaining notes are on the crystal's structure and ground state.", "Few compounds of Pa have been made, so a missing competing phase is likelier than usual.", "r²SCAN can choose the wrong magnetic order, or give one to a crystal that really has none."], "caution": "Some of these results are doubtful; see the notes after them.", "values": {"sites": {"Mn": {"Vzz_1e21_V_per_m2": 6.46, "asymmetry": 0.58, "isotope": "55Mn", "quadrupole_coupling_size_MHz": 51.5, "highest_NQR_line_MHz": 14.6}, "Al": {"Vzz_1e21_V_per_m2": 5.69, "asymmetry": 0.04, "Vzz_axis": "at 90° to its shortest bond (to O)", "isotope": "27Al", "quadrupole_coupling_size_MHz": 20.2, "highest_NQR_line_MHz": 6.05}, "Pa": {"Vzz_1e21_V_per_m2": null}, "O1": {"Vzz_1e21_V_per_m2": 4.44, "asymmetry": 0.43, "isotope": "17O", "quadrupole_coupling_size_MHz": 2.75, "highest_NQR_line_MHz": 0.797}, "O2": {"Vzz_1e21_V_per_m2": 3.45, "asymmetry": 0.84, "isotope": "17O", "quadrupole_coupling_size_MHz": 2.13, "highest_NQR_line_MHz": 0.58}, "O3": {"Vzz_1e21_V_per_m2": 5.16, "asymmetry": 0.66, "isotope": "17O", "quadrupole_coupling_size_MHz": 3.2, "highest_NQR_line_MHz": 0.894}, "O4": {"Vzz_1e21_V_per_m2": 2.64, "asymmetry": 0.64, "isotope": "17O", "quadrupole_coupling_size_MHz": 1.64, "highest_NQR_line_MHz": 0.459}}}, "structure": {"cell": {"a": 6.732, "b": 6.37, "c": 7.112, "beta": 95.51}, "sites": [["Mn", "2a", 0, 0, 0], ["Al", "2c", 0, 0, 0.5], ["Pa", "4i", 0.4935, 0, 0.2538], ["O", "4g", 0, 0.2937, 0], ["O", "4h", 0, 0.2897, 0.5], ["O", "4i", 0.1726, 0, 0.2371], ["O", "4i", 0.2003, 0, 0.7014]], "relaxed_in": "r²SCAN", "starting_structure": "a calculated one from the Alexandria database"}, "ground_state": {"method": "r²SCAN", "program": "dft", "energy_above_hull_meV_per_atom": 134, "magnetic_order": "antiferromagnetic"}, "notes_on_the_results": {"notes": ["In 10²¹ V/m², Vzz comes out as +60.3 (asymmetry 0.50) at Pa. That isn't given as a value, since the f shell may be partly filled, and this calculation can't be relied on for which of its orbitals are filled.", "By Löwdin's projections, Al's p orbital along the axis of Vzz holds 0.37 electrons, and the two across it 0.44 each on average. These counts move charge from anions to cations, so they compare only between sites with like neighbours, and to about 0.03 electron. In our tests an imbalance of under 0.2 electron followed the gradient poorly.", "Where the asymmetry is near 1, Vzz's sign and axis say little.", "The remaining notes are on the crystal's structure and ground state.", "Without a U, the gap in r²SCAN of a compound with moments on an open d shell can be several times too narrow."]}, "run_times": {"this_property": ["r²SCAN single point with electric field gradients (24 atoms, 128 k-points, spin-polarised): 27 s on 16 vCPUs (Intel Xeon).", "r²SCAN single point (24 atoms, 128 k-points, spin-polarised): 38 s on 16 vCPUs (Intel Xeon).", "Together these used 17 vCPU-minutes."]}}